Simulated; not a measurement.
{"material": "amorphous SiO₂/largely crystalline HfO₂ with an oxide layer of 50% Mg and 50% Th", "family": "dipole layers between amorphous silica and largely crystalline hafnia", "design": {"dopant": "Th", "codopant": "Mg", "share": 50}, "added_cations_1e14_per_cm2": {"Mg": 3.63, "Th": 3.63}, "method": "Learned potentials made this structure. NEP89 quenched the two films, and PET-MAD relaxed them, and then, with every mass set to 25 u, melted the middle of the stack at 5000 K, held it at 3200 K for 4.5 ps, cooled it to 1400 K in 9 ps and then to 100 K, and relaxed it. r²SCAN at 500 eV (PAW, Γ point, dipole correction) then relaxed it for up to 12 steps, towards 0.12 eV/Å. Atoms tagged 0 stayed where the potentials put them, and those tagged 2 moved as one body. The undoped stacks' and crystalline oxides' values were calculated beforehand in the DFT code, with the same PAW files. A threshold shift is the vacuum step of a blank, which is the same stack with a layer of HfO₂, less this stack's.", "check_against_measurements": "This method missed its check: for six elements, differences between mean shifts were 0.32 V off, where 0.25 was allowed and predicting no change gives 0.44. That supports a large change's direction, and not its size. The other quantities are unchecked. No measured shift was compared for Th.", "limits": "There is no silicon channel, gate metal or fixed charge, and the layer was put at the interface by hand. The potentials have no explicit long-range electrostatics. PET-MAD's energies favour large dipoles more than r²SCAN's do, so it probably exaggerates differences between layers. The slab's free faces can set its gap. The melt's height is fixed by an assumed volume for each oxide, which the added thickness mostly repeats.", "note": "This is one small glass. Its step scatters from glass to glass by 0.6 to 1.2 V, depending on the layer, so only the mean of many is a prediction. A state's shares are as the DFT code divides it among the atoms, and another division would give other shares.", "zero_of_the_shifts": "The blank only adds HfO₂ to HfO₂, which should shift nothing, yet its vacuum step lies 0.26 ± 0.05 V from that of the stack with no layer, for an unknown cause. So the zero of these shifts is unsure by about that much, and those from the blank were mostly more negative than the measured ones.", "threshold_shift_of_all_cells_V": {"mean": -0.279, "standard_error": 0.066, "cells": 128, "mean_from_the_stack_with_no_layer": -0.014}, "r2SCAN": {"vacuum_step_hafnia_less_silica_eV": -0.796, "slab_gap_eV": 4.337, "highest_filled_state_shares": {"Si": 0.01, "O": 0.95, "Hf": 0.02, "Mg": 0.0, "Th": 0.02}, "lowest_empty_state_shares": {"Si": 0.0, "O": 0.41, "Hf": 0.53, "Mg": 0.0, "Th": 0.06}, "threshold_shift_V": -0.622, "largest_force_left_eV_per_angstrom": 0.432, "dopants": {"Mg": {"effective_coordination_number": 4.22, "oxygen_bond_angstrom": 2.05, "share_of_its_oxygens_on_Si": 0.53, "share_of_its_oxygens_on_Hf": 0.47}, "Th": {"effective_coordination_number": 5.12, "oxygen_bond_angstrom": 2.313, "share_of_its_oxygens_on_Si": 0.43, "share_of_its_oxygens_on_Hf": 0.57}}, "Si_O_Si_bridges": 40, "oxygens_on_one_Si": 16, "O_O_bonds": 0}, "structure_from_the_learned_potentials": {"cell_angstrom": [10.5, 10.5, 29.0], "elements": "Si O O Si Si Si Si O O Si Si O Si O O O O O O Si O O Si O O O O Si O Si O Si O O O O O O Si O O O Si O Si O Si Si O Si O Si Si O O Si O O O O O O O Si O Si O O O O O O O O O Hf Hf Hf O O O Hf O Hf O Hf O Hf Hf Hf O O O Hf O O Hf Hf O O Hf Hf O O O Hf O O Hf O O Hf O O O O O Hf Hf O O Hf O O Hf O O Hf Hf O O O O O O O O O O O Hf O O O O Mg O Mg O O Th Mg Th Th O O Mg O Th O O O O O", "tags": "00011000001101010111011001100101111101110100111110001101111001001010101012121222221222212211211211212121112211121121212211221222211121121121112211111111111111111111", "positions_angstrom": [[0.76, 0.581, 6.029], [4.452, 4.374, 8.195], [8.65, 3.185, 6.918], [2.331, 5.382, 16.377], [9.406, 4.499, 10.779], [4.683, 7.5, 6.728], [5.706, 1.906, 6.121], [0.191, 9.733, 6.735], [2.17, 0.05, 5.376], [8.631, 1.666, 6.329], [6.589, 7.872, 10.695], [5.088, 9.857, 9.492], [9.533, 9.768, 7.878], [9.577, 3.031, 11.432], [4.379, 6.017, 6.115], [0.101, 1.703, 13.387], [1.183, 1.844, 6.954], [1.072, 0.189, 11.324], [7.922, 4.973, 11.263], [7.094, 5.595, 12.549], [5.341, 3.475, 5.856], [5.972, 1.192, 11.596], [5.036, 9.501, 13.753], [3.704, 10.429, 7.631], [3.813, 7.754, 8.084], [5.539, 5.12, 12.757], [0.038, 5.506, 11.478], [9.352, 4.511, 7.521], [2.787, 3.875, 6.218], [0.609, 8.714, 14.478], [4.206, 8.718, 5.738], [9.155, 2.118, 12.723], [10.406, 9.771, 9.25], [7.159, 7.857, 16.441], [1.364, 9.949, 13.741], [6.642, 9.957, 13.524], [7.197, 1.58, 5.578], [2.654, 1.733, 12.679], [3.569, 3.461, 9.339], [6.848, 7.148, 12.084], [8.646, 0.603, 7.571], [3.653, 4.002, 10.824], [1.56, 3.396, 7.165], [2.054, 3.38, 8.71], [4.012, 8.591, 9.447], [1.49, 8.551, 15.848], [0.918, 6.765, 12.059], [1.334, 0.817, 12.81], [2.568, 9.117, 9.904], [7.62, 7.162, 7.877], [9.89, 1.242, 5.335], [4.726, 0.668, 8.661], [7.046, 0.115, 11.998], [2.49, 6.388, 12.233], [8.622, 8.436, 7.874], [1.008, 9.401, 10.368], [7.172, 7.057, 9.428], [3.969, 1.786, 9.601], [2.291, 6.52, 17.616], [9.582, 4.357, 9.118], [0.354, 4.46, 6.886], [4.21, 9.559, 12.36], [4.675, 0.869, 5.401], [4.265, 4.461, 6.57], [8.543, 0.696, 12.194], [3.661, 10.243, 6.006], [4.896, 7.677, 10.513], [8.454, 5.859, 7.292], [0.456, 7.352, 13.541], [5.608, 1.663, 7.738], [7.998, 5.623, 13.874], [6.298, 7.531, 6.99], [10.006, 4.925, 20.079], [6.583, 1.455, 23.662], [4.763, 3.079, 18.102], [5.145, 1.454, 22.137], [7.574, 3.144, 15.698], [10.4, 4.95, 22.132], [6.257, 10.203, 21.85], [9.028, 4.948, 23.601], [3.731, 6.71, 21.657], [10.395, 1.454, 22.134], [9.822, 9.932, 17.803], [5.143, 8.455, 22.142], [3.729, 10.207, 21.654], [7.73, 10.202, 23.234], [8.99, 3.194, 21.649], [3.404, 6.584, 19.445], [7.733, 6.702, 23.235], [7.734, 3.199, 23.232], [7.37, 3.092, 17.989], [4.498, 8.49, 16.827], [3.772, 8.459, 23.614], [8.708, 3.319, 19.577], [4.944, 7.932, 14.139], [8.983, 6.704, 21.65], [3.337, 10.348, 19.515], [4.032, 2.286, 16.258], [1.331, 8.454, 23.662], [7.821, 1.411, 19.757], [2.48, 6.704, 23.239], [6.046, 8.296, 18.244], [6.266, 3.202, 21.841], [2.3, 1.575, 19.598], [7.602, 8.085, 19.479], [3.319, 3.294, 19.638], [1.017, 3.202, 21.842], [6.589, 4.95, 23.662], [6.22, 1.433, 18.47], [9.144, 4.141, 16.337], [9.577, 8.858, 14.966], [2.482, 3.202, 23.236], [10.293, 2.392, 18.978], [4.277, 0.47, 17.731], [1.01, 6.704, 21.848], [5.05, 6.466, 18.064], [1.008, 10.205, 21.848], [9.019, 6.655, 19.57], [2.478, 10.205, 23.238], [9.024, 8.454, 23.605], [6.173, 1.672, 16.281], [3.176, 9.771, 16.265], [3.773, 1.454, 23.611], [3.738, 3.2, 21.653], [6.032, 4.72, 18.2], [6.258, 6.705, 21.851], [1.337, 4.951, 23.662], [10.394, 8.455, 22.134], [5.149, 4.951, 22.138], [6.372, 4.823, 16.195], [2.345, 1.248, 15.953], [4.845, 8.627, 19.865], [8.98, 10.205, 21.648], [2.334, 4.952, 19.758], [2.64, 3.818, 16.918], [6.584, 8.453, 23.665], [6.956, 10.122, 17.974], [10.224, 8.368, 19.965], [1.331, 1.457, 23.663], [4.904, 1.348, 20.052], [0.786, 8.389, 18.195], [1.912, 10.096, 17.917], [3.777, 4.953, 23.607], [9.023, 1.449, 23.607], [0.599, 8.009, 11.062], [4.093, 0.914, 11.6], [4.464, 3.002, 14.517], [5.151, 6.753, 15.755], [7.617, 5.199, 19.286], [4.433, 0.003, 14.86], [7.829, 9.982, 15.85], [4.14, 7.47, 12.392], [3.529, 4.235, 13.097], [0.389, 1.426, 17.202], [7.165, 9.357, 10.925], [8.897, 1.4, 16.064], [8.559, 9.948, 19.567], [9.872, 6.948, 17.735], [9.318, 6.166, 15.615], [2.337, 8.33, 19.567], [4.89, 4.852, 20.014], [8.145, 2.787, 13.78], [3.513, 5.661, 15.257], [0.918, 5.464, 15.587]]}, "structure_after_r2SCAN": {"cell_angstrom": [10.5, 10.5, 29.0], "elements": "Si O O Si Si Si Si O O Si Si O Si O O O O O O Si O O Si O O O O Si O Si O Si O O O O O O Si O O O Si O Si O Si Si O Si O Si Si O O Si O O O O O O O Si O Si O O O O O O O O O Hf Hf Hf O O O Hf O Hf O Hf O Hf Hf Hf O O O Hf O O Hf Hf O O Hf Hf O O O Hf O O Hf O O Hf O O O O O Hf Hf O O Hf O O Hf O O Hf Hf O O O O O O O O O O O Hf O O O O Mg O Mg O O Th Mg Th Th O O Mg O Th O O O O O", "tags": "00011000001101010111011001100101111101110100111110001101111001001010101012121222221222212211211211212121112211121121212211221222211121121121112211111111111111111111", "positions_angstrom": [[0.76, 0.581, 6.029], [4.452, 4.374, 8.195], [8.65, 3.185, 6.918], [2.53, 5.082, 15.977], [9.332, 4.383, 10.749], [4.683, 7.5, 6.728], [5.706, 1.906, 6.121], [0.191, 9.733, 6.735], [2.17, 0.05, 5.376], [8.631, 1.666, 6.329], [6.643, 7.796, 10.638], [5.131, 9.82, 9.411], [9.533, 9.768, 7.878], [9.589, 2.916, 11.377], [4.379, 6.017, 6.115], [0.099, 1.554, 13.335], [1.183, 1.844, 6.954], [1.037, 0.081, 11.274], [7.818, 4.754, 11.236], [6.995, 5.487, 12.456], [5.341, 3.475, 5.856], [6.12, 1.2, 11.298], [5.008, 9.435, 13.434], [3.704, 10.429, 7.631], [3.813, 7.754, 8.084], [5.374, 5.244, 12.606], [-0.07, 5.4, 11.433], [9.352, 4.511, 7.521], [2.787, 3.875, 6.218], [0.721, 8.464, 14.345], [4.206, 8.718, 5.738], [9.191, 1.934, 12.615], [10.409, 9.762, 9.223], [7.334, 7.286, 16.149], [1.339, 9.806, 13.667], [6.62, 9.91, 13.256], [7.197, 1.58, 5.578], [2.571, 1.672, 12.643], [3.572, 3.448, 9.327], [7.029, 7.073, 11.996], [8.646, 0.603, 7.571], [3.648, 3.904, 10.839], [1.56, 3.396, 7.165], [2.054, 3.38, 8.71], [4.038, 8.588, 9.456], [1.758, 8.107, 15.525], [0.893, 6.634, 11.882], [1.321, 0.668, 12.747], [2.572, 9.073, 9.85], [7.62, 7.162, 7.877], [9.89, 1.242, 5.335], [4.726, 0.668, 8.661], [7.1, 0.063, 11.759], [2.441, 6.211, 12.027], [8.622, 8.436, 7.874], [1.02, 9.317, 10.3], [7.178, 6.932, 9.393], [3.95, 1.778, 9.576], [2.454, 5.959, 17.391], [9.582, 4.357, 9.118], [0.354, 4.46, 6.886], [4.166, 9.754, 12.128], [4.675, 0.869, 5.401], [4.265, 4.461, 6.57], [8.628, 0.53, 12.009], [3.661, 10.243, 6.006], [4.946, 7.645, 10.498], [8.454, 5.859, 7.292], [0.404, 7.19, 13.348], [5.608, 1.663, 7.738], [7.742, 5.436, 13.875], [6.298, 7.531, 6.99], [10.04, 4.127, 19.933], [6.617, 0.662, 23.542], [4.729, 2.306, 17.873], [5.179, 0.661, 22.017], [7.772, 2.575, 15.7], [10.434, 4.156, 22.012], [6.291, 9.41, 21.73], [9.062, 4.155, 23.481], [3.765, 5.916, 21.537], [10.429, 0.66, 22.014], [10.118, 9.227, 17.991], [5.176, 7.662, 22.022], [3.763, 9.414, 21.534], [7.764, 9.409, 23.115], [9.023, 2.401, 21.529], [3.502, 5.751, 19.304], [7.767, 5.908, 23.115], [7.767, 2.406, 23.113], [7.414, 2.375, 17.894], [4.763, 7.746, 16.409], [3.806, 7.666, 23.494], [8.722, 2.54, 19.505], [5.002, 7.86, 13.762], [9.017, 5.911, 21.53], [3.475, 9.455, 19.441], [4.29, 1.88, 15.757], [1.365, 7.661, 23.542], [7.69, 0.69, 19.72], [2.514, 5.911, 23.119], [6.073, 7.734, 18.018], [6.3, 2.409, 21.721], [2.358, 0.785, 19.212], [7.685, 7.359, 19.184], [3.443, 2.429, 19.518], [1.05, 2.408, 21.722], [6.622, 4.157, 23.542], [6.233, 0.702, 18.335], [9.13, 3.88, 16.24], [9.737, 8.567, 15.004], [2.516, 2.408, 23.116], [10.242, 1.384, 19.189], [4.655, -0.706, 17.821], [1.043, 5.91, 21.729], [5.2, 5.832, 18.084], [1.041, 9.412, 21.728], [9.034, 5.885, 19.418], [2.512, 9.412, 23.118], [9.058, 7.661, 23.485], [6.262, 1.05, 16.081], [3.434, 9.143, 16.147], [3.807, 0.661, 23.491], [3.772, 2.407, 21.533], [6.036, 4.01, 18.064], [6.292, 5.912, 21.731], [1.37, 4.158, 23.542], [10.428, 7.661, 22.014], [5.183, 4.158, 22.018], [6.241, 3.969, 16.068], [2.676, 0.704, 16.186], [4.983, 7.923, 19.767], [9.013, 9.411, 21.528], [2.431, 4.092, 19.333], [3.007, 3.488, 16.084], [6.618, 7.66, 23.545], [7.216, 9.504, 17.753], [10.333, 7.47, 19.92], [1.365, 0.664, 23.543], [4.892, 0.663, 19.941], [0.904, 7.613, 18.209], [2.166, 9.2, 17.789], [3.811, 4.16, 23.487], [9.057, 0.655, 23.488], [0.587, 7.874, 10.882], [4.22, 1.141, 11.617], [4.647, 2.574, 13.952], [5.528, 6.392, 15.159], [7.628, 4.452, 19.172], [4.482, -0.27, 14.749], [7.792, 9.545, 15.572], [4.261, 6.942, 12.24], [3.345, 4.042, 13.108], [0.681, 0.576, 17.412], [7.228, 9.277, 10.738], [9.037, 0.826, 16.063], [8.588, 9.278, 19.424], [9.993, 6.262, 17.61], [9.418, 5.837, 15.411], [2.457, 7.505, 19.567], [4.92, 4.043, 19.886], [8.174, 2.487, 13.718], [3.679, 5.567, 14.866], [1.102, 5.112, 15.19]]}, "run_times": ["melt and quench of 2 cells with the learned potential PET-MAD, 64 runs (164 atoms): 2,047 to 6,307 s each on 4 vCPUs (AMD EPYC, Intel Xeon).", "r²SCAN relaxation, 128 runs (164 atoms): 174 to 1,179 s each on 16 vCPUs (AMD EPYC, Intel Xeon).", "HSE06 single point, 4 runs (164 atoms): 700 to 747 s each on 16 vCPUs (AMD EPYC)."]}